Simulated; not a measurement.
{"formula": "Hf2PtAs", "space_group": "P2_1/m", "property": "electric field gradients and quadrupole couplings", "method": {"name": "r²SCAN", "program": "dft", "known_error": "In our tests on 74 crystals, 83 quadrupole couplings of various elements lay typically 10% from the measured ones, and within 25% four times in five, though small ones can be far off."}, "notes": ["The gradients are for atoms at rest. Vzz is the tensor's principal value of largest size. A coupling is the size of eQVzz/h, for the isotope's tabulated quadrupole moment Q (Stone, IAEA, INDC(NDS)-0833, 2021). A site's number counts its element's sites in the structure's order.", "Spin–orbit coupling is left out, which can move the gradients at and beside Hf and Pt. In our tests it moved some heavy elements' by next to nothing, and Bi's in Bi₂Se₃ by over half."], "caution": "Some of these results are doubtful; see the notes after them.", "values": {"sites": {"Hf1": {"Vzz_1e21_V_per_m2": -5.57, "asymmetry": 0.4, "isotope": "177Hf", "quadrupole_coupling_size_MHz": 454, "highest_NQR_line_MHz": 95.6}, "Hf2": {"Vzz_1e21_V_per_m2": -8.84, "asymmetry": 0.65, "isotope": "177Hf", "quadrupole_coupling_size_MHz": 720, "highest_NQR_line_MHz": 148}, "Pt": {"Vzz_1e21_V_per_m2": null}, "As": {"Vzz_1e21_V_per_m2": -5.53, "asymmetry": 0.83, "Vzz_axis": "at 87° to its shortest bond (to Pt)", "isotope": "75As", "quadrupole_coupling_size_MHz": 41.6, "highest_NQR_line_MHz": 23.1}}}, "structure": {"cell": {"a": 5.378, "b": 3.796, "c": 7.802, "beta": 109.48}, "sites": [["Hf", "2e", 0.2038, 0.25, 0.4271], ["Hf", "2e", 0.7229, 0.25, 0.9279], ["Pt", "2e", 0.1325, 0.25, 0.805], ["As", "2e", 0.615, 0.25, 0.3039]], "relaxed_in": "r²SCAN", "starting_structure": "a calculated one from the Alexandria database"}, "ground_state": {"method": "r²SCAN", "program": "dft", "energy_above_hull_meV_per_atom": 102, "magnetic_order": "none"}, "notes_on_the_results": {"notes": ["In 10²¹ V/m², Vzz comes out as −30.5 (asymmetry 0.59) at Pt. That isn't given as a value, since it's what is left of large parts that cancel, on which our codes have disagreed.", "By Löwdin's projections, As's p orbital along the axis of Vzz holds 1.32 electrons, and the two across it 1.28 each on average. These counts move charge from anions to cations, so they compare only between sites with like neighbours, and to about 0.03 electron. In our tests an imbalance of under 0.2 electron followed the gradient poorly.", "At Hf1 and Hf2, a coarser mesh of k-points may change the gradient by up to a quarter, or by 0.04 × 10²¹ V/m² where it is small.", "Where the asymmetry is near 1, Vzz's sign and axis say little."]}, "run_times": {"this_property": ["r²SCAN single point with electric field gradients, 2 runs (8 atoms): 40 s (2,574 k-points) and 43 s (1,260 k-points) on 16 vCPUs.", "r²SCAN single point (8 atoms, 616 k-points): 44 s on 16 vCPUs (Intel Xeon).", "Together these used 34 vCPU-minutes."]}}